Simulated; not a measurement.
{"material": "amorphous Zr₀.₈Sc₀.₂O₁.₉ on Ge", "family": "amorphous insulators on silicon, germanium and other cubic channels", "design": {"channel": "Ge", "host": "Zr", "guest": "Sc", "share": 0.2, "nitrogen": 0}, "what": "band alignment of amorphous Zr₀.₈Sc₀.₂O₁.₉ and Ge(001), as the mean of 10 stacks", "method": "A stack is periodic, with two abrupt interfaces on Ge(001), and has no native oxide, interlayer, hydrogen or fixed charge. The insulator has just enough extra anions to take the electrons of the faces' cut bonds. The insulator was melted and quenched between the faces by the learned potential PET-MAD, with every mass set to 25 u, under restraints that keep the channel whole, its back bonds free of anions, the anions apart and the film unpolarised. Then r²SCAN relaxed it for up to about eight steps at one k-point, with the channel's inner planes held, and lined up the two sides by the potentials at their atoms. The insulator's edges are medians over 6 cells of the glass alone, which PET-MAD quenched and r²SCAN relaxed. They are from PBE0 with 1/ε∞ of exact exchange, in one snapshot of PET-MAD's zero-point and 300 K vibrations. The channel's edges are HSE06's at r²SCAN's lattice, with the valence edge raised as spin–orbit coupling raises r²SCAN's. The code is our DFT code, but for the channel's lattice and spin–orbit shift and the glass's ε∞, which are VASP's. The optical permittivity is from r²SCAN in VASP.", "check_against_measurements": {"summary": "This method failed its check, against internal photoemission from one group on 12 channels and photoemission from seven groups on silicon. Between channels, a change in the insulator's conduction edge over the channel's valence edge was 0.68 eV off (root mean square), where 0.5 was allowed and predicting no change gives 0.70. A change of insulator was 0.69 eV off for electrons, against 0.64, and 0.87 for holes, against 0.92. Without silica, both were about twice as far off as predicting no change. Against internal photoemission, the conduction edges of insulators other than silica lay 0.5 eV too low on silicon, on average, and 0.5 eV too high on germanium. Barriers for holes were 0.7 eV too high on average, and Al₂O₃'s and HfO₂'s on silicon 0.9 to 2.3 eV too high. Nine of the alloy channels weren't compared, SiGe among them. The channel's gap, which the barrier for electrons subtracts, is unchecked, as are the density, the permittivity and the bonds.", "properties": {}}, "caveats": ["The potential feels no long-range field, and it sets where the ions near the interface end up, and so the interface's dipole. Melting eight pairs again in r²SCAN moved their mean barriers by up to 0.7 eV, and the standard errors leave that out.", "A stack has a gap if r²SCAN gives it over 0.3 eV at its one k-point. The others are averaged in, and the mean is unsound if they are the majority.", "By our own rule, a cell is partly crystallised if its cations' strongest Bragg peak is over half a perfect crystal's. Glassy ones have 0.15 to 0.4 of it, and some lie between.", "The hybrid's gaps of these glasses can miss those of real films by about 2 eV either way. Silica's is 9.9 eV against a measured 8.9 (Afanas'ev and Stesmans, 2000)."], "percent_of_stacks_with_a_gap": 100.0, "channel_gap_ev": 0.618, "values": {"electron_barrier_ev": 2.372, "hole_barrier_ev": 2.735, "insulator_gap_ev": 5.725, "density_g_cm3": 4.965, "optical_permittivity": 4.429}, "standard_errors_of_sampling": {"electron_barrier_ev": 0.094, "hole_barrier_ev": 0.089, "insulator_gap_ev": 0.099, "density_g_cm3": 0.04, "optical_permittivity": 0.051}, "standard_deviation_between_stacks_ev": 0.232, "with_the_glass_edges_from": {"r2scan": {"electron_barrier_ev": 1.781, "hole_barrier_ev": 1.93}, "hse06": {"electron_barrier_ev": 2.184, "hole_barrier_ev": 2.625}, "dielectric_dependent_pbe0_at_rest": {"electron_barrier_ev": 2.449, "hole_barrier_ev": 2.894}}, "partly_crystallised_but_counted_with_the_rest": {"stacks": "0 of 10", "cells_of_the_glass": "2 of 6"}, "definitions": "The barrier for holes is the channel's valence edge less the insulator's, and that for electrons is the insulator's conduction edge less the channel's. By our own rule, the glass's valence edge passes over one filled level for every 20 anions, which in oxides usually puts it 0.2 to 0.7 eV under the highest, and with nitrogen can put it further. Its conduction edge passes over up to as many empty levels that are spread over fewer than ten atoms.", "run_times": ["r²SCAN and HSE06 on the channel's crystal in our DFT code (8 atoms): 44 s on 16 vCPUs (Intel Xeon).", "melt, quench and vibrations of the glass with PET-MAD, 6 runs (87 atoms): 1,671 to 1,768 s each on 4 vCPUs (AMD EPYC).", "r²SCAN relaxation of the glass in our DFT code, 6 runs (87 atoms): 64 to 250 s each on 16 vCPUs (AMD EPYC, Intel Xeon).", "levels of the glass in our DFT code, once with HSE06 and twice with dielectric-dependent PBE0, 6 runs (87 atoms): 143 to 413 s each on 16 vCPUs (AMD EPYC).", "melt and quench of the insulator on the channel with PET-MAD, 10 runs (220 atoms): 572 to 1,287 s each on 16 vCPUs (AMD EPYC, Intel Xeon).", "r²SCAN relaxation of the stack in our DFT code, 10 runs (220 atoms): 162 to 373 s each on 16 vCPUs (AMD EPYC, Intel Xeon)."]}